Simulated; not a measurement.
{"property": "binding energies and charge levels of a defect pair", "host": "4H-SiC", "formula": "SiC", "space_group": "P6_3mc", "defect": "P on a site of Si next to vanadium (V, which isn't a vacancy) on a site of Si", "symbol": "P_Si–V_Si", "method": "The defects' values and the gaps are calculated by DFT, and not measured. The main ones are the hybrid HSE06's, with r²SCAN's beside them where those were obtained. The program is the DFT code, a plane-wave PAW code, at 420 eV, with one mean-value k-point in each supercell. In every functional the cell is held at r²SCAN's lattice, and the host's sites and the distances between them are r²SCAN's. At each charge r²SCAN relaxed many starts in the small cell (sites, bonds made or broken, spins and random moves), and the best of those in the main cell. HSE06 then relaxed the best few at the charges that might be stable, with further starts where a carrier might settle on one atom. In the main cell the lowest states' energies add r²SCAN's change from that k-point to a 2×2×2 mesh. Charged cells have Kumagai and Oba's correction (Phys. Rev. B 89, 195205), by our own code, with the static permittivity. Band edges are the perfect crystal's in the same functional, a hybrid's from a coarse mesh plus r²SCAN's change to a fine one, and they aren't shifted to the measured gap. As a check of the size, r²SCAN's lowest structures were relaxed again in the large cell. There is no spin–orbit coupling, dispersion term or vibrational energy. Each run's spin is collinear and fixed. Open shells with no net spin were tried only on dangling bonds in a covalent crystal, or where some moments had turned over by themselves. Holes on separate anions were mostly tried only with parallel spins, so their net spin is undecided.", "known_error": "Against 60 measured levels of pairs, most of them in Si and none a deep one in an oxide, this method's HSE06 missed by 0.09 eV on average and by at most 0.42, so close levels or spins may be in the wrong order, and 14 of the 60 came out metastable or at or beyond a band's edge. Against 18 measured binding energies HSE06 missed by 0.21 eV on average and by at most 0.74, nearly always binding too strongly. Other functionals' values weren't checked against measurements. Levels in wide-gap oxides and nitrides are probably less sure, since they move with the share of exact exchange. The large cell moved about 95% of r²SCAN's levels and bindings by 0.09 eV or less, though it tends to move a layered host's further. Searching 61 defects again, with three times the random moves, found a lower state in HSE06 for 5 of them, by 0.2 to 0.5 eV, and at 7 of 183 stable charges.", "definitions": "The two parts are nearest neighbours of their kinds of site, and an interstitial lies beside its partner or on an atom beside it. A binding energy is the separate parts' energy less the pair's, so it's positive where they attract. At a fixed charge the parts share it in the cheapest way that their counted states allow, which may leave a hole (h⁺) or an electron (e⁻) to the crystal. At a given Fermi level each has its own stable charge, and electrons come and go at that level. A neutral defect is the lowest of its neutral state and its charged ones with their carriers given to the crystal, at the band's edge or self-trapped. Each charge has the lowest sites, shape and spin that were found for it, so a level may join states on unlike sites. Levels are thermodynamic. Stable charges, structures and unlabelled values are HSE06's. A level at or just beyond an edge is of a localised state, and may lie inside the real gap, above all where HSE06's is too narrow. Another functional's values are for the same charges, from its own valence band, and may lie outside its own gap. They're left out where no such state was obtained in it, or its lowest isn't counted. A state isn't counted if a carrier has over 30% of its weight spread on the far half of the atoms, so shallow, hydrogen-like levels are missing, and such a donor or acceptor shows as charged across the gap. Nor is one in which the host breaks down at an extreme charge, by joining its anions with more holes than the parts bring or by further atoms leaving their sites, though most that have a milder charge's shape do count, as do most pairs with v_O at +2. Such states weren't searched in full. A state's energy is its cell's less the perfect cell's, with its electrons exchanged at the valence band's top and no reservoir for its atoms. Its nearest atoms are in Å from its middle. An atom's moment is the spin in its share of the cell, which can be a neighbour's dangling bond's. A small v is a vacancy.", "notes_with_values_in_HSE06_unless_they_name_another_method": [], "band_gap_eV": {"HSE06": 3.14, "r2SCAN": 2.6}, "binding_energies": {"at_fixed_charge": [{"reaction": "P_Si(+1) + V_Si(+1) → P_Si–V_Si(+2)", "binding_eV": {"HSE06": -0.45, "r2SCAN": -0.43, "r2SCAN_in_the_large_cell": -0.43}}, {"reaction": "P_Si(+1) + V_Si(0) → P_Si–V_Si(+1)", "binding_eV": {"HSE06": 0.08, "r2SCAN": 0.09, "r2SCAN_in_the_large_cell": 0.08}}, {"reaction": "P_Si(+1) + V_Si(-1) → P_Si–V_Si(0)", "binding_eV": {"HSE06": 0.54, "r2SCAN": 0.54, "r2SCAN_in_the_large_cell": 0.53}}], "by_fermi_level_in_HSE06": [{"fermi_level": "the valence band's top", "reaction": "P_Si(+1) + V_Si(+1) → P_Si–V_Si(+2)", "binding_eV": {"HSE06": -0.45}}, {"fermi_level": "mid-gap", "reaction": "P_Si(+1) + V_Si(0) + e⁻ → P_Si–V_Si(0)", "binding_eV": {"HSE06": 0.15}}, {"fermi_level": "the conduction band's bottom", "reaction": "P_Si(+1) + V_Si(-1) → P_Si–V_Si(0)", "binding_eV": {"HSE06": 0.54}}], "between_neutral_defects_in_HSE06": {"binding_eV": {"HSE06": 1.72}, "with_their_carriers_in_the_crystal": ["P_Si(+1)"]}}, "stable_charges_in_HSE06": [2, 1, 0], "charge_transition_levels": [{"transition": "(+2/+1)", "above_valence_band_eV": {"HSE06": 0.54, "r2SCAN": 0.47, "r2SCAN_in_the_large_cell": 0.48}, "below_conduction_band_in_HSE06_eV": 2.6}, {"transition": "(+1/0)", "above_valence_band_eV": {"HSE06": 1.51, "r2SCAN": 1.31, "r2SCAN_in_the_large_cell": 1.31}, "below_conduction_band_in_HSE06_eV": 1.63}], "levels_at_or_just_beyond_an_edge_in_HSE06": [{"transition": "(0/-1)", "above_valence_band_eV": {"HSE06": 3.22, "r2SCAN": 2.8, "r2SCAN_in_the_large_cell": 2.77}, "below_conduction_band_in_HSE06_eV": -0.08}], "parts_alone": {"P_Si": {"stable_charges_in_HSE06": [1], "charge_transition_levels": []}, "V_Si": {"stable_charges_in_HSE06": [1, 0, -1], "charge_transition_levels": [{"transition": "(+1/0)", "above_valence_band_eV": {"HSE06": 1.08, "r2SCAN": 0.99, "r2SCAN_in_the_large_cell": 0.99}, "below_conduction_band_in_HSE06_eV": 2.06}, {"transition": "(0/-1)", "above_valence_band_eV": {"HSE06": 1.96, "r2SCAN": 1.76, "r2SCAN_in_the_large_cell": 1.76}, "below_conduction_band_in_HSE06_eV": 1.18}]}}, "states": [{"method": "HSE06, with r²SCAN's change to the finer mesh in its energy", "charge": 2, "stable_for_fermi_levels_eV": [0.0, 0.54], "net_spin_μB": 0, "structure": "One P lies on a 4-fold site of Si, with 4 C at 1.81 Å. One V lies on a 4-fold site of Si, with 4 C at 1.90 to 1.96 Å. Those two atoms are 3.11 Å apart.", "energy_eV": {"HSE06": -2393.97}, "of_which_Kumagai_Oba_correction_eV": 0.773, "nearest_atoms": ["P -0.78 -1.35 0.02", "V 0.78 1.35 -0.02", "C -0.77 -3.05 -0.58", "C -2.25 -0.47 -0.58", "C 0.71 -0.53 -0.60", "C -0.76 -1.33 1.84", "C -0.78 2.26 -0.61", "C 2.34 2.25 -0.62", "C 0.78 1.35 1.89"], "next_state_found": {"method": "HSE06, with r²SCAN's change to the finer mesh in its energy", "higher_by_eV": {"HSE06": 0.06}, "net_spin_μB": 0, "structure": "One P lies on a 4-fold site of Si, with 4 C at 1.81 to 1.83 Å. One V lies on a 4-fold site of Si, with 4 C at 1.90 to 1.98 Å. Those two atoms are 3.14 Å apart."}}, {"method": "HSE06, with r²SCAN's change to the finer mesh in its energy", "charge": 1, "stable_for_fermi_levels_eV": [0.54, 1.51], "net_spin_μB": 1, "structure": "One P lies on a 4-fold site of Si, with 4 C at 1.79 to 1.82 Å. One V lies on a 4-fold site of Si, with 4 C at 1.95 to 2.00 Å. Those two atoms are 3.12 Å apart. Its largest moments, in μB, are 1.00 on V.", "energy_eV": {"HSE06": -2393.429}, "of_which_Kumagai_Oba_correction_eV": 0.227, "nearest_atoms": ["P 0.78 1.35 0.03", "V -0.78 -1.35 -0.03", "C 0.84 -0.32 -0.60", "C 2.26 2.21 -0.57", "C -0.71 2.19 -0.58", "C 0.77 1.33 1.85", "C -2.38 -0.42 -0.64", "C -0.78 -3.21 -0.61", "C -0.77 -1.36 1.95"], "next_state_found": {"method": "HSE06, with r²SCAN's change to the finer mesh in its energy", "higher_by_eV": {"HSE06": 0.05}, "net_spin_μB": 1, "structure": "One P lies on a 4-fold site of Si, with 4 C at 1.79 to 1.83 Å. One V lies on a 4-fold site of Si, with 4 C at 1.94 to 2.00 Å. Those two atoms are 3.08 Å apart. Its largest moments, in μB, are 1.00 on V."}}, {"method": "HSE06, with r²SCAN's change to the finer mesh in its energy", "charge": 0, "stable_for_fermi_levels_eV": [1.51, 3.14], "net_spin_μB": 2, "structure": "One P lies on a 4-fold site of Si, with 4 C at 1.76 to 1.83 Å. One V lies on a 4-fold site of Si, with 4 C at 2.01 to 2.06 Å. Those two atoms are 3.11 Å apart. Its largest moments, in μB, are 1.85 on V.", "energy_eV": {"HSE06": -2391.923}, "of_which_Kumagai_Oba_correction_eV": 0, "nearest_atoms": ["P 0.79 1.34 0.03", "V -0.79 -1.34 -0.03", "C 0.89 -0.30 -0.61", "C 2.26 2.23 -0.56", "C -0.72 2.19 -0.57", "C 0.76 1.34 1.85", "C -2.44 -0.39 -0.63", "C -0.78 -3.26 -0.64", "C -0.78 -1.34 2.02"], "next_state_found": {"method": "HSE06, with r²SCAN's change to the finer mesh in its energy", "higher_by_eV": {"HSE06": 0.05}, "net_spin_μB": 2, "structure": "One P lies on a 4-fold site of Si, with 4 C at 1.77 to 1.84 Å. One V lies on a 4-fold site of Si, with 4 C at 2.01 to 2.06 Å. Those two atoms are 3.06 Å apart. Its largest moments, in μB, are 1.86 on V."}}, {"method": "HSE06, with r²SCAN's change to the finer mesh in its energy", "charge": -1, "stable_for_fermi_levels_eV": null, "net_spin_μB": 3, "structure": "One V lies on a 4-fold site of Si, with 4 C at 2.05 to 2.07 Å. One P lies on a 4-fold site of Si, with 4 C at 1.74 to 1.85 Å. Those two atoms are 3.03 Å apart. Its largest moments, in μB, are 2.24 on V.", "energy_eV": {"HSE06": -2388.703}, "of_which_Kumagai_Oba_correction_eV": 0.096}, {"method": "HSE06, with r²SCAN's change to the finer mesh in its energy", "charge": -2, "stable_for_fermi_levels_eV": null, "net_spin_μB": 4, "structure": "One V lies on a 4-fold site of Si, with 4 C at 2.06 to 2.09 Å. One P lies on a 4-fold site of Si, with 4 C at 1.74 to 1.87 Å. Those two atoms are 3.05 Å apart. Its largest moments, in μB, are 2.40 on V.", "energy_eV": {"HSE06": -2384.885}, "of_which_Kumagai_Oba_correction_eV": 0.494}], "search": {"charges_tried": [-2, -1, 0, 1, 2, 3, 4], "r2SCAN_relaxations_in_the_small_cell": 439, "r2SCAN_relaxations_in_the_main_cell": 32, "HSE06_relaxations": 17}, "host_crystal": {"lattice": "relaxed in r²SCAN", "primitive_cell_Å": ["3.0775 0.0000 0.0000", "-1.5388 2.6652 0.0000", "0.0000 0.0000 10.0765"], "atoms_Å": ["Si 0.0000 0.0000 10.0762", "Si 0.0000 0.0000 5.0380", "Si 0.0000 1.7768 2.5194", "Si 1.5388 0.8884 7.5577", "C 0.0000 0.0000 1.8885", "C 0.0000 0.0000 6.9268", "C 0.0000 1.7768 4.4143", "C 1.5388 0.8884 9.4526"], "static_permittivity_in_r2SCAN_xx_yy_zz": [9.7, 9.7, 10.4], "supercells": {"small": {"atoms": 96, "nearest_image_Å": 10.7}, "main": {"atoms": 160, "nearest_image_Å": 12.3, "matrix": [[0, 4, 0], [2, -1, -1], [-5, -2, 0]], "k_point": [0.188, 0.145, 0.25]}, "large": {"atoms": 320, "nearest_image_Å": 15.9}}}, "run_times": ["search of many r²SCAN relaxations, four at a time, in the small cell, 11 runs (96 atoms): 518 to 2,183 s each on 16 vCPUs (AMD EPYC).", "r²SCAN relaxation, in the main cell, 33 runs: 28 to 165 s each on 8 vCPUs (AMD EPYC).", "HSE06 band edges, in the primitive cell (8 atoms): 8 s on 32 vCPUs (AMD EPYC).", "r²SCAN band edges, in the primitive cell, 2 runs (8 atoms): 6 to 10 s each on 32 vCPUs (AMD EPYC).", "HSE06 relaxation, in the main cell, 18 runs: 5 to 12 s each on one H100.", "r²SCAN single point, in the main cell on 2×2×2 k-points, 32 runs: 33 to 131 s each on 16 vCPUs (AMD EPYC, Intel Xeon).", "r²SCAN single point, in the main cell, 15 runs: 21 to 62 s each on 8 vCPUs (AMD EPYC).", "r²SCAN relaxation, in the large cell: 31 s on 32 vCPUs (AMD EPYC).", "r²SCAN relaxation, in the large cell, 4 runs: 5 to 7 s each on one H100."]}